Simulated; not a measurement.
{"formula": "MnNiSi", "space_group": "Pnma", "property": "electric field gradients and quadrupole couplings", "method": {"name": "r²SCAN", "program": "our DFT code", "known_error": "In our tests on 74 crystals, none a known magnet or with a U, 83 quadrupole couplings lay typically 10% from the measured ones, but small ones can be far off, and in four salts with nearly degenerate d orbitals Fe's Mössbauer splittings were mostly 1.6 to 3 times too large."}, "notes": ["The gradients are for atoms at rest. Vzz is the tensor's principal value of largest size. A coupling is the size of eQVzz/h, for the isotope's tabulated quadrupole moment Q (Stone, IAEA, INDC(NDS)-0833, 2021).", "The gradient at Ni is less sure than the known error says. In our repeats of gradients over 0.3 × 10²¹ V/m² that passed our other checks, our DFT code's and VASP's sizes differed by over a quarter at 17 of 48 sites of Ni and 12 of 44 of Ir, against 4% of all others.", "The gradients are those of the magnetic state, whose order, uneven filling of the orbitals or slight distortion can give a site a gradient or an asymmetry that the structure's symmetry forbids. Where it makes a site's atoms differ, the largest is given. An NQR line leaves out the hyperfine field of that order, which would split it.", "The remaining notes are on the crystal's structure and ground state.", "r²SCAN can give a metal moments that are too large, or that the real one lacks, and can choose the wrong order.", "r²SCAN's large moments on Mn made several metals' volumes over 5% too large in our tests."], "caution": "Some of these results are doubtful; see the notes after them.", "structure": {"cell": {"a": 5.933, "b": 3.533, "c": 6.851}, "sites": [["Mn", "4c", 0.0291, 0.25, 0.1714], ["Ni", "4c", 0.1412, 0.25, 0.5602], ["Si", "4c", 0.2629, 0.25, 0.871]], "relaxed_in": "r²SCAN", "starting_structure": "a calculated one from the Materials Project"}, "values": {"sites": {"Mn": {"Vzz_1e21_V_per_m2": -2.03, "asymmetry": 0.19, "Vzz_axis": "towards a neighbouring Ni", "isotope": "55Mn", "quadrupole_coupling_size_MHz": 16.2, "highest_NQR_line_MHz": 4.83}, "Ni": {"Vzz_1e21_V_per_m2": 0.95, "asymmetry": 0.59, "isotope": "61Ni", "quadrupole_coupling_size_MHz": 3.74, "highest_NQR_line_MHz": 1.97}, "Si": {"Vzz_1e21_V_per_m2": 0.81, "asymmetry": 0.09}}}, "ground_state": {"method": "r²SCAN", "program": "our DFT code", "energy_above_hull_meV_per_atom": 0, "magnetic_order": "ferromagnetic"}, "notes_on_the_results": {"notes": ["By Löwdin's projections, Mn's d orbitals hold 5.78 electrons, and dxy + dx²−y² − (dxz + dyz)/2 − dz² is −0.07, with z along the axis of Vzz. These counts move charge from anions to cations, so they compare only between sites with like neighbours, and to about 0.03 electron. A positive imbalance makes Vzz more positive, but uneven p orbitals, which aren't counted, often outweigh it.", "At Ni and Si, a coarser mesh of k-points may change the gradient by up to a quarter, or by 0.04 × 10²¹ V/m² where it is small."]}, "run_times": {"this_property": ["Our DFT code, r²SCAN single point with electric field gradients, 2 runs (12 atoms, spin-polarised): 49 s (600 k-points) and 2.3 min (1,296 k-points) on 16 vCPUs (Intel Xeon).", "Our DFT code, r²SCAN single point (12 atoms, 600 k-points, spin-polarised): 29 s on 16 vCPUs (AMD EPYC).", "Together these used 57 vCPU-minutes."]}}